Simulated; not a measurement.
{"formula": "KLiAl2Cl8", "space_group": "R-3", "property": "refractive index and optical absorption", "method": {"name": "r²SCAN+rVV10 by independent particles, moved to HSE06's gap, without excitons, local fields, phonons or spin–orbit coupling", "program": "dft", "known_error": "In our tests on 54 crystals with direct gaps over 1.2 eV, it missed the refractive index measured below the gap by 3% on average, while Abbe numbers were about a quarter too high, and absorption near the edge was often only half the measured."}, "notes": ["The onsets rest on HSE06's gap, which is too narrow in such halides, and leave out excitons, which lower a real edge and so take back part of that error. In our tests on five, that gap lay from 1.5 eV under the measured edge of absorption to 0.3 above it.", "The remaining notes are on the crystal's structure and ground state.", "The gap of a halide in r²SCAN+rVV10 is typically 25 to 35% too narrow, by our tests."], "structure": {"cell": {"a": 6.192, "c": 26.499}, "sites": [["K", "3a", 0, 0, 0], ["Li", "3b", 0, 0, 0.5], ["Al", "6c", 0, 0, 0.2481], ["Cl", "6c", 0, 0, 0.329], ["Cl", "18f", -0.0049, 0.3286, 0.224]], "relaxed_in": "r²SCAN+rVV10", "starting_structure": "a calculated one from the Alexandria database"}, "values": {"refractive_index_at_long_wavelengths": 1.66, "electronic_permittivity": 2.77, "refractive_index_at_589_nm": 1.68, "refractive_index_at_589_nm_by_polarisation": {"across c": 1.69, "along c": 1.68}, "birefringence_at_long_wavelengths": 0.008, "birefringence_at_589_nm": 0.008, "abbe_number": 52, "onset_of_direct_absorption_at_1_per_μm_eV": 7.07, "onset_above_band_gap_eV": 0.12, "onset_of_direct_absorption_at_10_per_μm_eV": 7.83, "direct_absorption_at_589_nm_per_μm": 0, "efficiency_of_an_ideal_solar_cell_0.5_μm_thick_by_direct_absorption_percent": 0.0}, "ground_state": {"method": "r²SCAN+rVV10", "program": "dft", "energy_above_hull_meV_per_atom": 6, "magnetic_order": "none"}, "notes_on_the_results": {"notes": ["Every transition is moved up by 0.73 eV, which makes the least direct gap 7.01 eV, as in HSE06. The band gap in HSE06 is 6.95 eV, and without phonons nothing is absorbed between the two.", "The transition across r²SCAN+rVV10's least direct gap, at Γ, is allowed: its Kane energy 2|p|²/m is 2.73 eV, as a mean over polarisations (4.1 across c and 0.00 along c). That is summed over the 2 transitions within about 0.03 eV of the lowest. Another strong transition lies only 0.11 eV higher, and isn't counted.", "Some polarisation reaches 1 per μm at 7.04 eV, and at 7.13 eV all of them do, a spread of 0.08 eV. By axis, it is first reached at 7.04 eV across c and 7.13 eV along c.", "Up to 14 eV, the mean ε₂, smoothed by 0.1 eV, has peaks of 4.4 at 9.3 eV and 5.1 at 10.6 eV."]}, "run_times": {"this_property": ["HSE06 single point with band energies (12 atoms, 25 k-points, bands at 5 k-points): 9 s on 16 vCPUs (Intel Xeon).", "r²SCAN+rVV10 single point with independent-particle optics (12 atoms, 81 k-points, 96 bands, k·p interpolation between the k-points): 51 s on 4 vCPUs (Intel Xeon).", "r²SCAN+rVV10 single point with independent-particle optics (12 atoms, 81 k-points, 1 k-point for the optics, 35 empty bands): 39 s on 4 vCPUs (Intel Xeon).", "Together these used 8.4 vCPU-minutes."]}}